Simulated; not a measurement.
{"formula": "Na3CoPd3O8", "space_group": "C2/m", "property": "effective masses", "method": {"name": "r²SCAN+U without spin–orbit coupling or phonons, as the bare bands' conductivity masses, averaged over each edge's carriers at 300 K", "program": "The DFT code and BoltzTraP2 26.3.1"}, "notes": ["A carrier's mass is the harmonic mean over directions.", "The distance to the next band is the least at one k-point, among the states within 0.1 eV of the edge.", "The masses are averaged over magnetic domains.", "The moments are held in their order, which a real crystal may have lost at 300 K. Another order, even of nearly the same energy, can halve or double a heavy mass.", "These masses can depend strongly on the U, and with the same U two codes differed by a quarter in one of our tests. Real carriers in such a crystal may hop as small polarons, which are left out.", "The remaining notes are on the crystal's structure and ground state.", "r²SCAN+U can choose the wrong magnetic order, or give one to a crystal that really has none."], "caution": "Some of these results are doubtful; see the notes after them.", "structure": {"cell": {"a": 10.894, "b": 6.048, "c": 6.334, "beta": 123.19}, "sites": [["Na", "2a", 0, 0, 0], ["Na", "4e", 0.25, 0.25, 0], ["Co", "2c", 0, 0, 0.5], ["Pd", "2d", 0, 0.5, 0.5], ["Pd", "4f", 0.25, 0.25, 0.5], ["O", "4i", 0.2358, 0, 0.6984], ["O", "4i", 0.2476, 0, 0.2847], ["O", "8j", 0.028, 0.2527, 0.3134]], "relaxed_in": "r²SCAN+U (U = 2.3 eV on Co)", "starting_structure": "a calculated one from the Alexandria database"}, "values": {"electron_mass_mₑ": 1.2, "electron_masses_by_direction_mₑ": {"at 4° from a": 0.86, "along b": 1.4, "at 4° from the normal to the ab plane": 1.4}, "electron_density_of_states_mass_mₑ": 1.2, "effective_density_of_conduction_states_at_300_K_per_cm3": 3.5e+19, "distance_to_the_next_conduction_band_of_its_spin_eV": 0.03, "hole_mass_mₑ": 4.8, "hole_masses_by_direction_mₑ": {"at 4° from [10−1]": 2.5, "at 24° from the normal to the ab plane": 8.7, "along b": 9.2}, "hole_density_of_states_mass_mₑ": 4.8, "effective_density_of_valence_states_at_300_K_per_cm3": 2.7e+20, "distance_to_the_next_valence_band_of_its_spin_eV": 0.15}, "ground_state": {"method": "r²SCAN+U", "program": "dft", "energy_above_hull_meV_per_atom": 62, "magnetic_order": "antiferromagnetic"}, "notes_on_the_results": {"notes": ["HSE06 puts a band edge in another valley, so the masses may differ from these.", "The gap of these bands, 0.61 eV, is well under HSE06's, 1.63, but HSE06 can overstate the gaps of such compounds, so either may be the nearer.", "The magnetic cell is twice as large as the crystal's primitive cell. That folds the bands, so the next band can be the same one, brought from another wavevector.", "The remaining notes are on the crystal's structure and ground state.", "The crystal has moments on Pd, which has no U, and in our tests on such compounds the gap in r²SCAN+U was typically a third of HSE06's."], "on_the_method": {"known_error": "We have no test on magnets or on bands as narrow as its holes', whose masses depend strongly on the functional and the U, and whose real carriers often hop as small polarons."}}, "run_times": {"this_property": ["r²SCAN+U single point with band energies, 5 runs (30 atoms, 108 k-points, spin-polarised): from 2.3 min (bands at 86 k-points) to 8.8 min (bands at 320 k-points) on 16 vCPUs (Intel Xeon), summing to 30 min.", "BoltzTraP2, band interpolation and Boltzmann transport (30 atoms, 16 bands, 619 irreducible k-points): 9 s on 4 vCPUs (Intel Xeon).", "Together these used 7.9 vCPU-hours."]}}